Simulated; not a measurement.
{"series": "Re through sheets with O in place of one chalcogen of the upper face", "what_changes": "the sheet", "about": "These values are gathered from the members' own records, and the series may have further members that aren't given here. A pair of members is compared in the methods that have both. The methods disagree on it if two put it in opposite orders, each by more than any stated margin, and it's otherwise too close to tell if one is within that margin. Signs are counted likewise. A percentage is null where the mean size is within the margin. Agreement between methods doesn't show that they're right.", "quantities": [{"quantity": "the barrier for one neutral atom to pass through, from where it lands on the upper face (0 where it falls into the opening; a low one can hide a deep trap, as it leaves out the energy to get away), in eV", "methods_and_checks": ["Plane-wave PAW DFT in our DFT code, on a neutral, free-standing sheet. r²SCAN+rVV10 (in TaS₂ and NbS₂, rev-vdW-DF2) relaxed the minima and paths, which the learned potential PET-MAD-S 1.6 proposed, and the other functionals are single points at its structures. The barriers are unchecked, as we found no measured one for a metal's passage through a known opening. Against related measurements, mostly on supported sheets or bulk crystals, r²SCAN+rVV10 missed two of our marks. Taking a top under the free atom's energy plus 0.3 eV as passable, it gave 4 of 5 reported outcomes (3 of them inferred with DFT's help), but not the only one that was blocked, Au at bilayer silica. For K on graphene it gave a binding 46% (0.46 eV) stronger, and a height just over 7% lower, than those on graphite, against marks of 25% and 7%. It met our marks on 6 bond lengths in graphene's holes (1.2% off on average; 4 are EXAFS fits of N-doped carbon powders) and on adatoms' sites and magnetism (5 of 6 right, but not Co's site). The search can miss a lower path or minimum. A second one, with other random starts and twice the effort, moved 5 of 58 random cases' barriers by over 0.1 eV: one down by 0.4 eV (53%), and four up by 8 to 14%. Another learned potential led DFT to a barrier over 0.1 eV lower in 2 of 27 (by 4 to 5%), and to such a deeper minimum in 1 of 28 (by 7% of its binding). Cells about twice as large moved 10 barriers by 0.05 eV on average (1.5% of their mean, but 45% of the smallest), and their binding energies by up to 7%, though the cases that depend most on the k-mesh weren't among them. In 4 cases VASP, on the same structures, differed by up to 0.02 eV in the barrier (at most 8%) and up to 0.13 eV in the binding energy (29% of that one)."], "members": [{"member": "monolayer 1H-MoSe₂", "note": "A trap lies on the path, out of which the atom has to climb about 1.1 eV in r²SCAN+rVV10, more than the barrier from above.", "r²SCAN+rVV10": 0.23, "HSE06+rVV10": 0.26, "rev-vdW-DF2": 0.21, "RPBE": 0.2}, {"member": "monolayer 1H-MoS₂", "note": "From below the atom can stop at a height of -2.8 Å, but a way that never rises more than 0.1 eV above that leads on to a minimum that is 1.85 eV lower, in r²SCAN+rVV10 on the coarser k-mesh, if the spin changes freely. So that minimum is taken as the landing. A trap lies on the path, out of which the atom has to climb about 2.4 eV in r²SCAN+rVV10, more than the barrier from above.", "r²SCAN+rVV10": 1.57, "HSE06+rVV10": 1.05, "rev-vdW-DF2": 1.59, "RPBE": 1.75}, {"member": "monolayer 1H-MoTe₂", "note": "In r²SCAN+rVV10 the opening holds the atom 3.5 eV more tightly than the perfect sheet does, so getting away costs more than passing.", "r²SCAN+rVV10": 1.22, "HSE06+rVV10": 1.71, "rev-vdW-DF2": 1.14, "RPBE": 1.01}, {"member": "monolayer 1H-TaS₂", "rev-vdW-DF2": 3.05, "r²SCAN+rVV10": 3.29, "RPBE": 3.05}, {"member": "monolayer 1H-WSe₂", "note": "A trap lies on the path, out of which the atom has to climb about 1.4 eV in r²SCAN+rVV10, more than the barrier from above. A negative barrier means that those single points put the top's structure under the landing's, so that they show no barrier at that structure.", "r²SCAN+rVV10": 0.11, "HSE06+rVV10": -0.16, "rev-vdW-DF2": 0.25, "RPBE": 0.38}, {"member": "monolayer 1H-WS₂", "note": "From above the atom can stop at a height of 2.1 Å, but a way that never rises more than 0.1 eV above that leads on to a minimum that is 0.73 eV lower, in r²SCAN+rVV10 on the coarser k-mesh, if the spin changes freely. So that minimum is taken as the landing. From below the atom can stop at a height of -2.8 Å, but a way that never rises more than 0.1 eV above that leads on to a minimum that is 1.44 eV lower, in r²SCAN+rVV10 on the coarser k-mesh, if the spin changes freely. So that minimum is taken as the landing.", "r²SCAN+rVV10": 2.97, "HSE06+rVV10": 2.73, "rev-vdW-DF2": 3.14, "RPBE": 3.35}], "agreement": {"margin": 0.1, "all methods": {"on_each_member's_sign": {"agree": 5, "disagree": 1}, "on_each_pair's_order": {"agree": 12, "disagree": 3}}, "rev-vdW-DF2 against r²SCAN+rVV10": {"on_each_member's_sign": {"agree": 6, "disagree": 0}, "on_each_pair's_order": {"agree": 13, "disagree": 0, "too_close_to_tell": 2}, "mean_difference": -0.00167, "mean_absolute_difference_as_percent_of_the_mean_size": 7.1, "mean_absolute_difference_in_changes_between_members_as_percent_of_their_mean_size": 11.2}, "RPBE against r²SCAN+rVV10": {"on_each_member's_sign": {"agree": 6, "disagree": 0}, "on_each_pair's_order": {"agree": 13, "disagree": 2}, "mean_difference": 0.0583, "mean_absolute_difference_as_percent_of_the_mean_size": 14.0, "mean_absolute_difference_in_changes_between_members_as_percent_of_their_mean_size": 19.4}, "HSE06+rVV10 against r²SCAN+rVV10": {"on_each_member's_sign": {"agree": 4, "disagree": 1}, "on_each_pair's_order": {"agree": 9, "disagree": 1}, "mean_difference": -0.102, "mean_absolute_difference_as_percent_of_the_mean_size": 25.4, "mean_absolute_difference_in_changes_between_members_as_percent_of_their_mean_size": 32.9}}}, {"quantity": "the atom's binding energy in the deepest minimum that was found at the opening with the sheet's atoms in their places, from the free atom (positive where it binds), in eV", "methods_and_checks": ["Plane-wave PAW DFT in our DFT code, on a neutral, free-standing sheet. r²SCAN+rVV10 (in TaS₂ and NbS₂, rev-vdW-DF2) relaxed the minima and paths, which the learned potential PET-MAD-S 1.6 proposed, and the other functionals are single points at its structures. The barriers are unchecked, as we found no measured one for a metal's passage through a known opening. Against related measurements, mostly on supported sheets or bulk crystals, r²SCAN+rVV10 missed two of our marks. Taking a top under the free atom's energy plus 0.3 eV as passable, it gave 4 of 5 reported outcomes (3 of them inferred with DFT's help), but not the only one that was blocked, Au at bilayer silica. For K on graphene it gave a binding 46% (0.46 eV) stronger, and a height just over 7% lower, than those on graphite, against marks of 25% and 7%. It met our marks on 6 bond lengths in graphene's holes (1.2% off on average; 4 are EXAFS fits of N-doped carbon powders) and on adatoms' sites and magnetism (5 of 6 right, but not Co's site). The search can miss a lower path or minimum. A second one, with other random starts and twice the effort, moved 5 of 58 random cases' barriers by over 0.1 eV: one down by 0.4 eV (53%), and four up by 8 to 14%. Another learned potential led DFT to a barrier over 0.1 eV lower in 2 of 27 (by 4 to 5%), and to such a deeper minimum in 1 of 28 (by 7% of its binding). Cells about twice as large moved 10 barriers by 0.05 eV on average (1.5% of their mean, but 45% of the smallest), and their binding energies by up to 7%, though the cases that depend most on the k-mesh weren't among them. In 4 cases VASP, on the same structures, differed by up to 0.02 eV in the barrier (at most 8%) and up to 0.13 eV in the binding energy (29% of that one)."], "members": [{"member": "monolayer 1H-MoSe₂", "r²SCAN+rVV10": 3.44, "HSE06+rVV10": 3.24, "rev-vdW-DF2": 3.54, "RPBE": 2.46}, {"member": "monolayer 1H-MoS₂", "r²SCAN+rVV10": 3.47, "HSE06+rVV10": 3.25, "rev-vdW-DF2": 3.58, "RPBE": 2.5}, {"member": "monolayer 1H-MoTe₂", "r²SCAN+rVV10": 4.96, "HSE06+rVV10": 5.28, "rev-vdW-DF2": 5.03, "RPBE": 3.81}, {"member": "monolayer 1H-TaS₂", "rev-vdW-DF2": 6.81, "r²SCAN+rVV10": 6.35, "RPBE": 5.68}, {"member": "monolayer 1H-WSe₂", "note": "In r²SCAN+rVV10 a minimum with an atom of the sheet out of its place lies 0.38 eV deeper.", "r²SCAN+rVV10": 2.64, "HSE06+rVV10": 2.38, "rev-vdW-DF2": 2.91, "RPBE": 1.73}, {"member": "monolayer 1H-WS₂", "note": "In r²SCAN+rVV10 a minimum with an atom of the sheet out of its place lies 0.46 eV deeper.", "r²SCAN+rVV10": 2.48, "HSE06+rVV10": 2.17, "rev-vdW-DF2": 2.68, "RPBE": 1.53}], "agreement": {"margin": 0.1, "all methods": {"on_each_member's_sign": {"agree": 6, "disagree": 0}, "on_each_pair's_order": {"agree": 14, "disagree": 0, "too_close_to_tell": 1}}, "rev-vdW-DF2 against r²SCAN+rVV10": {"on_each_member's_sign": {"agree": 6, "disagree": 0}, "on_each_pair's_order": {"agree": 14, "disagree": 0, "too_close_to_tell": 1}, "mean_difference": 0.202, "mean_absolute_difference_as_percent_of_the_mean_size": 5.2, "mean_absolute_difference_in_changes_between_members_as_percent_of_their_mean_size": 9.7}, "RPBE against r²SCAN+rVV10": {"on_each_member's_sign": {"agree": 6, "disagree": 0}, "on_each_pair's_order": {"agree": 14, "disagree": 0, "too_close_to_tell": 1}, "mean_difference": -0.938, "mean_absolute_difference_as_percent_of_the_mean_size": 24.1, "mean_absolute_difference_in_changes_between_members_as_percent_of_their_mean_size": 10.0}, "HSE06+rVV10 against r²SCAN+rVV10": {"on_each_member's_sign": {"agree": 5, "disagree": 0}, "on_each_pair's_order": {"agree": 9, "disagree": 0, "too_close_to_tell": 1}, "mean_difference": -0.134, "mean_absolute_difference_as_percent_of_the_mean_size": 7.7, "mean_absolute_difference_in_changes_between_members_as_percent_of_their_mean_size": 22.8}}}]}